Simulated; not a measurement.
{"formula": "ScOs2", "space_group": "P6_3/mmc", "property": "relaxed structure and ground state", "method": {"name": "r²SCAN", "program": "dft", "spin_orbit_shift_from": {"band gap": "r²SCAN+SOC", "formation energy": "r²SCAN+SOC"}, "in_general": "The crystal is relaxed with density functional theory in a plane-wave PAW code, using r²SCAN, a meta-GGA functional, with spin. DFT starts from a learned potential's guess (PET-MAD or PET-OMat) where that lies near the starting structure, and from the starting structure too where the guess goes far. A few collinear magnetic orders are tried wherever a moment survives, and the relaxation keeps the starting symmetry unless such an order lowers it. All this is at 0 K, for perfectly ordered crystals, without zero-point energy, spin–orbit coupling, a Hubbard U or long-range dispersion forces."}, "structure": {"cell": {"a": 5.185, "c": 8.512}, "sites": [["Sc", "4f", "1/3", "2/3", 0.0671], ["Os", "2a", 0, 0, 0], ["Os", "6h", 0.8265, 0.653, 0.25]], "relaxed_in": "r²SCAN", "starting_structure": "a calculated one from the Materials Project", "before_relaxation": {"space_group": "P6_3/mmc", "cell": {"a": 5.177, "c": 8.597}, "sites": [["Sc", "4f", "1/3", "2/3", 0.067], ["Os", "2a", 0, 0, 0], ["Os", "6h", 0.8272, 0.6544, 0.25]]}}, "values": {"volume_Å3_per_atom": 16.52, "density_g_per_cm3": 14.26, "formation_energy_eV_per_atom": -0.421, "cohesive_energy_eV_per_atom": 7.18, "band_gap_eV": 0.0, "formation_energy_with_spin_orbit_eV_per_atom": -0.448, "band_gap_with_spin_orbit_eV": 0.0, "magnetic_order": "none"}, "notes_on_the_results": {"notes": ["Relaxed ScOs₂: space group P6_3/mmc, 12 atoms in the primitive cell, 16.52 Å³ per atom, 14.26 g/cm³", "Neighbours: Sc has 12 Os (6 at 3.02, 3 at 3.05 and 3 at 3.06 Å) and 4 Sc (1 at 3.11 and 3 at 3.20 Å). Os1 has 6 Os at 2.64 Å and 6 Sc at 3.05 Å [icosahedron]. Os2 has 6 Os (2 at 2.49, 2 at 2.64 and 2 at 2.70 Å) and 6 Sc (4 at 3.02 and 2 at 3.06 Å) [icosahedron].", "Formation energy: −0.421 eV per atom, from hcp Sc (space group P6_3/mmc, ferromagnetic in r²SCAN, unlike the real metal; the moments lower it by about 40 meV per atom) and hcp Os (space group P6_3/mmc).", "Cohesive energy: 7.18 eV per atom, from free atoms. The elements' own are Sc 4.03, Os 8.12. The calculated values leave out spin–orbit coupling, which lowers the cohesive energy of this crystal by 0.20 eV per atom, to 6.98. That estimate combines the change in its formation energy with those in the elements' own cohesive energies.", "Magnetism: no moments. No lower state came from starting with parallel or opposed spins.", "Band gap (r²SCAN): none, so it is a metal. The density of states at the Fermi level, averaged over about 0.1 eV, is 0.88 per eV per atom.", "In r²SCAN it is a metal with spin–orbit coupling and without it. The coupling raises the density of states at the Fermi level by 0.03 per eV per atom, to 0.91.", "In r²SCAN the coupling lowers the formation energy by 0.027 eV per atom, to −0.448."]}, "run_times": {"this_calculation": ["r²SCAN single point, 14 runs (12 atoms): from 10 s (192 k-points, light settings) to 40 s (196 k-points, spin-polarised, light settings) on 4 vCPUs (AMD EPYC), summing to 5.1 min.", "r²SCAN single point, 4 runs (spin-polarised, light settings): from 12 s to 28 s (both of those: 12 atoms, 196 k-points) on 16 vCPUs (AMD EPYC), summing to 87 s.", "r²SCAN relaxation, 2 runs (12 atoms): 10 s (245 k-points, 6 steps) and 14 s (600 k-points, 4 steps) on 16 vCPUs (AMD EPYC).", "r²SCAN single point with band energies (12 atoms, 320 k-points, bands at 125 k-points): 11 s on 16 vCPUs (AMD EPYC).", "r²SCAN single point with density of states (12 atoms, 144 k-points, 1,152-point k-mesh for the density of states): 17 s on 4 vCPUs (AMD EPYC).", "r²SCAN+SOC single point with density of states (12 atoms, 144 k-points, 1,152-point k-mesh for the density of states): 30 s on 16 vCPUs (AMD EPYC).", "Together these used 62 vCPU-minutes."]}}